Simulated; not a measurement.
{"formula": "CeCo(PO4)2", "space_group": "C2/m", "property": "relaxed structure and formation energy", "method": {"name": "r²SCAN+U (U = 1 eV on Ce and 2.3 eV on Co)", "program": "dft", "known_error": "On oxides and halides of Ce and uranium in our tests, it missed measured formation enthalpies by 0.04 eV per atom on average."}, "notes": ["A learned potential took the relaxation's first steps, and DFT finished it. No distortion of lower symmetry was looked for, except any that an order of spins or orbitals brings, so the crystal may be unstable against one.", "The hull is built from a list of measured and predicted phases of these elements, in the same method. Most of those were relaxed by a learned potential and then loosely by DFT, which in a few left the potential's cell as it was.", "The energies of the metals with a U, and of O₂, F₂ and Cl₂, each have a shift that is fitted to measured formation enthalpies.", "A label such as O1 counts that element's sites, in the structure's order.", "The formation energy is relative to Ce's fitted energy, Co's fitted energy, black P (measured enthalpies usually start from red P or else from white P, which lies higher) and O₂'s fitted energy.", "Our list of phases has no other structure of this formula, so none was compared.", "Its gap is called direct or indirect in the zone of the magnetic cell, which is twice as large as the crystal's primitive cell and folds its bands.", "In our tests on oxides, the gap in r²SCAN with a U missed measured ones by 0.5 eV on average, and was about as often too wide as too narrow.", "r²SCAN+U can choose the wrong magnetic order, or give one to a crystal that really has none.", "With a U, an order of the d orbitals can distort a crystal far more than it really does."], "caution": "Some of these results are doubtful; see the notes after them.", "values": {"formation_energy_eV_per_atom": -2.62, "energy_above_hull_meV_per_atom": 52, "band_gap_eV": 0.68, "gap_is_direct": false, "least_direct_gap_eV": 0.72, "density_g_per_cm3": 4.33, "volume_Å3_per_atom": 12.42, "magnetic_order": "antiferromagnetic", "kind_of_order_is_decided_in_this_method": false, "net_moment_μB_per_formula_unit": 0.0, "dimensions_of_bonding": 3, "is_polar": false, "nearest_neighbours_Å": {"P–O": 1.53, "Co–O": 2.05, "Ce–O": 2.39}, "neighbours": {"Ce": "12 O (6 at 2.39 to 2.40 and 6 at 2.93 to 2.96 Å)", "Co": "6 O (4 at 2.05 and 2 at 2.08 Å) [CoO₆ octahedron, angles 77 to 103°]", "P": "4 O at 1.53 Å", "O1": "1 P at 1.53 Å, 1 Co at 2.08 Å (P–O–Co 155°) and 1 Ce at 2.39 Å", "O2": "1 P at 1.53 Å and 3 Ce (1 at 2.93 and 2 at 2.96 Å)", "O3": "1 P at 1.53 Å, 1 Co at 2.05 Å (P–O–Co 154°) and 1 Ce at 2.40 Å"}, "shortest_distances_of_other_pairs_Å": {"Ce–P": 3.25, "Ce–Co": 3.3}, "lowest_mixture_of_other_formulas": [{"formula": "Ce2O(PO4)2", "space_group": "Cmce", "share_of_atoms": 0.542, "formation_energy_eV_per_atom": -3.128, "structure_is_by_analogy": true}, {"formula": "Co2P2O7", "space_group": "P2_1/c", "share_of_atoms": 0.458, "formation_energy_eV_per_atom": -2.133, "structure_is_from": "the Materials Project"}], "energy_above_that_mixture_meV_per_atom": 52}, "structure": {"cell": {"a": 8.819, "b": 5.12, "c": 6.601, "beta": 90.73}, "sites": [["Ce", "2a", 0, 0, 0], ["Co", "2c", 0, 0, 0.5], ["P", "4i", 0.3344, 0, 0.2121], ["O", "4i", 0.17, 0, 0.2841], ["O", "4i", 0.332, 0, 0.9805], ["O", "8j", 0.0819, 0.2535, 0.7162]], "relaxed_in": "r²SCAN+U (U = 1 eV on Ce and 2.3 eV on Co)", "before_relaxation": {"source": "a calculated one from the Alexandria database", "space_group": "P-3m1", "cell": {"a": 5.144, "c": 6.625}, "sites": [["Ce", "1a", 0, 0, 0], ["Co", "1b", 0, 0, 0.5], ["P", "2d", "1/3", "2/3", 0.2222], ["O", "2d", "1/3", "2/3", 0.9898], ["O", "6i", 0.1682, 0.8318, 0.2942]]}}, "notes_on_the_results": {"notes": ["The crystal's relaxation began in space group P-3m1 with 12 atoms in the primitive cell, and didn't keep that symmetry.", "Through its 12 O, Ce shares faces with 2 Co, and edges with 6 Ce and 6 P. Through its 6 O, Co shares faces with 2 Ce, and corners with 6 P. Through its 4 O, P shares edges with 3 Ce, and corners with 3 Co.", "The magnetic order is undecided, since the lowest states are too close to rank with confidence.", "The gap depends on the order: in r²SCAN+U and on the same k-points, another state, with a net moment of 3.0 μB per formula unit, has a gap that is 0.07 eV narrower.", "Occupations of the f and d shells' natural orbitals, out of 1 for each spin, with U = 1 eV on Ce and 2.3 eV on Co: Ce, 0.14, 0.13, 0.05, 0.04, 0.03 × 2, 0.02 in both spins; Co, majority 1.00 × 2, 0.99 × 3 and minority 0.99, 0.97, 0.10 × 2, 0.03.", "The electrons with a U may settle in several states, and this is the lowest that a search found in this cell. The orbitals with a U have less symmetry than the starting structure, and the atoms were free to follow."]}, "run_times": {"relaxation_and_ground_state": ["The learned potential PET-OMat, first guess at the structure, which DFT may not use (12 atoms): 9 s on 4 vCPUs (Intel Xeon).", "r²SCAN+U single point, 18 runs: from 25 s (12 atoms, 84 k-points, spin-polarised, light settings) to 1.7 min (12 atoms, 72 k-points, spin-polarised) on 4 vCPUs (Intel Xeon), summing to 16 min.", "r²SCAN+U single point, 6 runs (spin-polarised): from 14 s (24 atoms, 48 k-points, light settings) to 37 s (24 atoms, 64 k-points, light settings) on 16 vCPUs, summing to 2.6 min.", "r²SCAN+U search for the lowest filling of the orbitals, 4 runs (spin-polarised, light settings): from 37 s (24 atoms, 12 k-points) to 2.8 min (12 atoms, 18 k-points) on 4 vCPUs (Intel Xeon), summing to 6.5 min.", "r²SCAN+U relaxation, 7 runs (spin-polarised): from 58 s (12 atoms, 288 k-points, 2 steps) to 12 min (12 atoms, 144 k-points, 19 steps) on 16 vCPUs, summing to 22 min.", "r²SCAN+U single point with band energies, 2 runs (24 atoms, 144 k-points, spin-polarised): 81 s (bands at 54 k-points) and 87 s (bands at 240 k-points) on 16 vCPUs.", "Together these used 8.8 vCPU-hours."]}}